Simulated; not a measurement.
{"formula": "MgTe2", "space_group": "Pnnm", "property": "band gap", "method": {"name": "HSE06, without phonons or spin–orbit coupling, but for the values that name the coupling", "program": "dft", "known_error": "In our tests on 150 semiconductors to which it gave 1 to 4 eV, HSE06 missed the measured gap by 0.3 eV on average, and was up to about 1 eV too narrow in ionic ones."}, "notes": ["HSE06's band edges were sought on its k-mesh, at points where the ground state's bands lie at or near their edges, and where its own levels pointed to a narrower gap. So a place that symmetry doesn't fix is usually taken from those bands, and is only rough.", "The change that spin–orbit coupling makes to the gap is from HSE06 made self-consistent with it.", "Coordinates of k are in the reciprocal axes of the conventional cell."], "caution": "The crystal's structure or ground state is in some doubt; see the notes after the results.", "values": {"band_gap_eV": 1.4, "gap_type": "indirect, but nearly direct", "valence_top_at": "zone-boundary point k = (0, 0.5, 0)", "conduction_bottom_at": "near k = (0, 0.39, 0)", "least_direct_gap_eV": 1.42, "least_direct_gap_at": "near k = (0, 0.39, 0)", "band_gap_with_spin_orbit_eV": 1.39, "least_direct_gap_with_spin_orbit_eV": 1.41}, "structure": {"cell": {"a": 5.784, "b": 7.071, "c": 4.404}, "sites": [["Mg", "2a", 0, 0, 0], ["Te", "4g", 0.1909, 0.3826, 0]], "relaxed_in": "r²SCAN+rVV10", "starting_structure": "a calculated one from the Alexandria database"}, "ground_state": {"method": "r²SCAN+rVV10", "program": "dft", "energy_above_hull_meV_per_atom": 45, "band_gap_eV": 0.99, "band_gap_with_spin_orbit_eV": 0.99, "magnetic_order": "none"}, "notes_on_the_results": {"notes": ["At their nearest, the two edges' k-points lie 0.10 Å⁻¹ apart.", "The remaining notes are on the crystal's structure and ground state.", "The crystal lies 45 meV per atom above another structure of this formula, a measured one (COD 4031808) in space group Pa-3."]}, "run_times": {"this_property": ["HSE06 single point with band energies, 2 runs (6 atoms): 7 s (24 k-points, bands at 2 k-points) and 23 s (108 k-points, bands at 11 k-points) on 16 vCPUs (AMD EPYC).", "HSE06+SOC single point with band energies (6 atoms, 24 k-points, bands at 2 k-points): 29 s on 16 vCPUs (AMD EPYC).", "Together these used 16 vCPU-minutes."]}}